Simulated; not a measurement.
{"formula": "Pb2Mn(HF2)F8", "space_group": "P-1", "property": "band gap", "method": {"name": "HSE06, without phonons or spin–orbit coupling, but for the values that name the coupling", "program": "dft", "known_error": "In our tests on 44 magnetic insulators of 3d metals, HSE06 missed the measured gap, mostly an edge of absorption, by 0.7 eV on average, and was usually too wide."}, "notes": ["Whether the gap is direct is judged in the zone of the magnetic cell, which is twice as large as the crystal's primitive cell and folds its bands.", "HSE06 can hold up moments and open a false gap in a compound that is really a metal, as many with one d electron or a mixed valence are.", "That is with the moments along c, and is only an estimate, since a magnet's band edges may be other states in the two methods.", "The remaining notes are on the crystal's structure and ground state.", "r²SCAN+U can choose the wrong magnetic order, or give one to a crystal that really has none."], "caution": "The crystal's structure or ground state is in some doubt; see the notes after the results.", "values": {"band_gap_eV": 0.32, "gap_type": "direct", "least_direct_gap_eV": 0.32, "band_gap_with_spin_orbit_eV": 0.31, "sizes_of_the_largest_moments_within_atomic_spheres_μB": {"Mn": 2.52, "F": 0.17, "Pb": 0.1}}, "structure": {"cell": {"a": 4.532, "b": 4.704, "c": 8.431, "alpha": 87.79, "beta": 75.75, "gamma": 85.45}, "sites": [["Pb", "2i", 0.3523, 0.4989, 0.2924], ["Mn", "1a", 0, 0, 0], ["H", "1f", 0.5, 0, 0.5], ["F", "2i", 0.0754, 0.1433, 0.1803], ["F", "2i", 0.1857, 0.2789, 0.8697], ["F", "2i", 0.2211, 0.5132, 0.578], ["F", "2i", 0.3485, 0.7688, 0.9689], ["F", "2i", 0.4031, 0.0179, 0.3878]], "relaxed_in": "r²SCAN+U (U = 1.7 eV on Mn)", "starting_structure": "a calculated one from the Open Quantum Materials Database"}, "ground_state": {"method": "r²SCAN+U", "program": "dft", "energy_above_hull_meV_per_atom": 86, "band_gap_eV": 0.08, "band_gap_with_spin_orbit_eV": 0.07, "magnetic_order": "antiferromagnetic"}, "notes_on_the_results": {"notes": ["The gap with spin–orbit coupling is HSE06's, less the 0.01 eV that the coupling takes from the gap in r²SCAN+U on this structure.", "The coupling changes the ground state's gap by at most a third, and on average narrows its direct gaps by under a third of the least one, so the bands are taken not to be inverted by it.", "The remaining notes are on the crystal's structure and ground state.", "Started from a learned potential's guess instead, DFT relaxes the crystal into another form, with space group P-1 and 12.75 Å³ per atom, which is 11 meV per atom lower, and which the energy above the hull doesn't count."]}, "run_times": {"this_property": ["HSE06 single point with band energies, 3 runs (28 atoms, 32 k-points, spin-polarised): from 60 s to 2.5 min (both of those: bands at 3 k-points) on 16 vCPUs, summing to 5.6 min.", "PBEsol+U single point, 6 runs (28 atoms, 12 k-points, spin-polarised): 17 to 28 s each on 4 vCPUs (Intel Xeon), summing to 2.5 min.", "PBEsol+U search for the lowest filling of the orbitals (28 atoms, 12 k-points, spin-polarised, light settings): 25 s on 4 vCPUs (Intel Xeon).", "Together these used 1.7 vCPU-hours."]}}